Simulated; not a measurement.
{"formula": "SrBe3O4", "space_group": "P-62c", "property": "lattice thermal conductivity", "of": {"temperature_K": 300}, "method": {"name": "the phonons' Boltzmann equation with three-phonon, four-phonon and isotope scattering, and wave-like tunnelling between branches, on forces from r²SCAN", "program": "The DFT code, phono3py 4.13 and FourPhonon 1.3, with our own scripts for the force constants", "known_error": "In our test of r²SCAN near 300 K on 44 crystals that are bonded in three dimensions, it lay typically 13% above single crystals' measured values and 50% above polycrystals', and one in ten was off by a factor of 2."}, "notes": ["The conductivity is a mean over directions, for the perfect lattice as it is at 0 K, whether or not that survives to this temperature.", "The force constants were fitted to the forces in 84 randomly displaced supercells, with Born charges found by perturbation theory with r²SCAN.", "The strongest bonds set the cubic forces' share, which says little of a loosely held atom.", "The carriers' medians are weighted by the heat that each mode carries, and that of the free path needn't be the product of the other two. These medians follow whichever modes still carry the heat, so more scattering can raise them.", "Branches are counted from the lowest at each wavevector.", "The phonons' mesh has 405 wavevectors, and a listed mode's share of the heat is that of all its equivalent wavevectors together. The modes nearest Γ also stand for the longer waves that the mesh misses, so their shares, and those of the lowest frequencies, depend on the mesh.", "Tunnelling between branches is in the conductivity, and is left out of the shares of the heat and of the medians.", "An element's sites are numbered in the order in which the structure lists them.", "Wavevectors q are in the reciprocal axes of the conventional cell.", "The remaining notes are on the crystal's structure and ground state.", "The gap in r²SCAN is typically 20 to 30% too narrow, by our tests."], "structure": {"cell": {"a": 4.587, "c": 8.917}, "sites": [["Sr", "2c", "1/3", "2/3", 0.25], ["Be", "2a", 0, 0, 0], ["Be", "4f", "1/3", "2/3", 0.5711], ["O", "2d", "2/3", "1/3", 0.25], ["O", "6g", 0.3344, 0, 0]], "relaxed_in": "r²SCAN", "starting_structure": "a measured one from the Crystallography Open Database"}, "values": {"conductivity_W_per_m_K": 9.3, "conductivity_by_axis_W_per_m_K": {"a": 9.5, "b": 9.5, "c": 9.0}, "isotopically_pure_conductivity_W_per_m_K": 9.3, "conductivity_in_100_nm_grains_W_per_m_K": 7.6, "conductivity_by_axis_within_one_100_nm_grain_W_per_m_K": {"a": 7.7, "b": 7.7, "c": 7.2}, "frequency_below_which_heat_is_carried_in_100_nm_grains_cm-1": {"50%": 241, "90%": 587}, "percent_of_heat_by_the_lowest_three_branches_in_100_nm_grains": 27, "lattice_thermal_diffusivity_mm2_per_s": 3.8, "isochoric_heat_capacity_MJ_per_m3_K": 2.48, "heat_carriers": {"median_free_path_nm": 10, "median_speed_km_per_s": 3.9, "median_lifetime_ps": 2.6, "percent_of_heat_capacity_that_carries_half_the_heat": 4.6}, "frequency_below_which_heat_is_carried_cm-1": {"50%": 191, "90%": 558}, "percent_of_heat_by_frequency_cm-1": {"0 to 100": 35, "100 to 200": 16, "200 to 300": 11, "300 to 400": 7, "400 to 500": 12, "500 to 600": 13, "600 to 700": 4, "over 700": 2}, "percent_of_heat_by_branch": {"1": 13, "2": 13, "3": 12, "4": 1, "5": 5, "6": 1, "7 to 48": 56}, "modes_that_carry_the_most_heat": [{"branch": 2, "at": "q = (1/9, 0, 0)", "equivalent_wavevectors": 6, "frequency_cm-1": 47, "speed_km_per_s": 4.5, "lifetime_ps": 29, "percent_of_heat": 4.8}, {"branch": 3, "at": "q = (1/9, 0, 1/5)", "equivalent_wavevectors": 12, "frequency_cm-1": 89, "speed_km_per_s": 5.9, "lifetime_ps": 9.5, "percent_of_heat": 4.3}, {"branch": 1, "at": "q = (1/9, 0, 1/5)", "equivalent_wavevectors": 12, "frequency_cm-1": 55, "speed_km_per_s": 4.3, "lifetime_ps": 17, "percent_of_heat": 4.1}, {"branch": 3, "at": "q = (0, 0, 1/5)", "equivalent_wavevectors": 2, "frequency_cm-1": 67, "speed_km_per_s": 8.7, "lifetime_ps": 20, "percent_of_heat": 3.4}, {"branch": 1, "at": "q = (1/9, 0, 0)", "equivalent_wavevectors": 6, "frequency_cm-1": 36, "speed_km_per_s": 3.8, "lifetime_ps": 24, "percent_of_heat": 2.9}, {"branch": 3, "at": "q = (1/9, 0, 0)", "equivalent_wavevectors": 6, "frequency_cm-1": 76, "speed_km_per_s": 5.9, "lifetime_ps": 8.9, "percent_of_heat": 2.5}, {"branch": 2, "at": "q = (1/9, 0, 1/5)", "equivalent_wavevectors": 12, "frequency_cm-1": 62, "speed_km_per_s": 4.5, "lifetime_ps": 8.2, "percent_of_heat": 2.2}, {"branch": 5, "at": "q = (1/9, 0, 2/5)", "equivalent_wavevectors": 12, "frequency_cm-1": 130, "speed_km_per_s": 5.8, "lifetime_ps": 4.4, "percent_of_heat": 1.6}], "heat_capacity_weighted_anharmonic_linewidth_percent_of_frequency": 1.8, "cubic_forces_at_classical_thermal_displacements_percent_of_harmonic": 13, "four_phonon_percent_of_heat_carrying_phonons_scattering": 7, "tunnelling_percent_of_conductivity": 5}, "ground_state": {"method": "r²SCAN", "program": "dft", "energy_above_hull_meV_per_atom": 0, "magnetic_order": "none"}, "notes_on_the_results": {"notes": ["The conductivity would be 8% higher without four-phonon scattering, and 1% lower in the relaxation-time approximation.", "Our own correction for the longest sound waves, which phono3py's mesh samples poorly, gives 10% of the conductivity.", "The grains' walls are taken to scatter every phonon. The conductivity in grains includes 0.48 W/(m K) of tunnelling, which was calculated again with the walls' scattering added to the modes' widths. The values by axis within one grain include tunnelling.", "Tunnelling isn't calculated again for the mean values without four-phonon scattering and with one isotope of each element, but is held at 0.48 W/(m K).", "By the fitted force constants, the lowest optical mode at Γ is 99 cm⁻¹, moving the atoms mostly perpendicular to c, with 73% of its kinetic energy on Sr and 25% on O (14% on O1 and 12% on O2); and the lowest mode of the waves that double the cell, at A, is 63 cm⁻¹, moving the atoms mostly perpendicular to c, with 54% of its kinetic energy on Sr, 34% on O (27% on O2) and 12% on Be. A mode can be low because its atoms are heavy, so these shares needn't show which atom is held most loosely.", "A separate calculation of its harmonic spectrum, by frozen waves, found no imaginary mode at its own wavevectors."]}, "run_times": {"this_property": ["Drawing of randomly displaced supercells: 2 s on 4 vCPUs (Intel Xeon).", "r²SCAN single point, 60 runs: from 5 s to 11 s (both of those: 80 atoms, 6 k-points) on 16 vCPUs (AMD EPYC), summing to 7.6 min.", "r²SCAN single point, 28 runs: from 11 s (48 atoms, 6 k-points) to 19 s (64 atoms, 6 k-points) on 4 vCPUs (AMD EPYC), summing to 6.5 min.", "r²SCAN DFPT permittivity and Born charges with their ground state (16 atoms, 75 k-points, further k-points of its own for the field's response): 9 s on 4 vCPUs (AMD EPYC 9R45).", "phono3py and FourPhonon, phonon Boltzmann transport with three-phonon scattering and randomly sampled four-phonon processes, after a fit of force constants to given forces (16 atoms, 405 three-phonon q-points): 3.2 min on 16 vCPUs (AMD EPYC).", "Together these used 3.3 vCPU-hours."]}}